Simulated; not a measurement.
{"material": "amorphous ZnSnO₃", "defect": "N in place of O", "method": "These results are calculated by density functional theory, in the hybrid HSE06 unless a key names another functional. The film is modelled by 6 periodic cells, with no surface, which were chosen from 8 for a low energy and a wide gap. First the learned potential PET-MAD-S 1.6 quenched them from the melt at about 60 K/ps, with springs to keep hot anions from pairing. r²SCAN then aged each by keeping whichever of over 100 local disturbances lowered it, and r²SCAN+rVV10 relaxed it to zero stress. Plain r²SCAN then relaxed its atoms once more. Each site is a random O atom of a cell. The film only relaxes about the defect, and isn't melted or annealed with it, so an impurity that was there during growth may be bonded otherwise. Our plane-wave PAW DFT code relaxed each charge at fixed volume and spin, first in r²SCAN (500 eV) from distorted starts and from the neighbouring charges' structures, and then in HSE06 (450 eV) from the best of those, at the k-point (¼, ¼, ¼), with Γ too for the band edges. Spin–orbit coupling and zero-point motion are left out. Charged cells have Kumagai and Oba's correction, and vertical levels that of Gake et al., both in our own code, with the film's dielectric constants from perturbation theory in r²SCAN, at Γ in one to three of its cells.", "known_error": "In our tests, mostly on vacancies, H and main-group guests in oxides and nitrides, a site's thermodynamic level in HSE06 moved by 0.05 eV in VASP at the same structures (root mean square), by 0.2 in a cell four times as large, and by 0.2 with 60% more starts, which moved a mean of six sites by 0.1. Most hardly moved, and a few by 1 eV or more. Those starts moved HSE06's vertical levels by 0.4 eV, and formation energies in both HSE06 and r²SCAN by 0.2, apart from two sites in Si₃N₄. Where we compared them, HSE06's gaps of such cells lay from about 1.5 eV under measured ones (SiO₂ and AlN) to about 1 over (Nb₂O₅), so whether a level near an edge is in a real film's gap isn't settled.", "check_against_measurements": "In HSE06, eleven vertical levels in amorphous oxides were 0.9 eV from measured absorption, photoemission and detrapping energies (root mean square), which misses our bar of 0.6, though an absorption also has the attraction that these leave out. The error in a change was 1.2 eV, against 2.1 for predicting none. HSE06's thermodynamic levels in two silicate glasses failed against redox potentials in melts: under 80% of pairs were in order, and changes were worse than predicting none. A melt compensates each charge and these cells don't, and the errors follow the defect's charge, by about 1 eV for each unit.", "definitions": "A level is the Fermi level at which two relaxed charges are equal in energy, whatever barrier lies between them. A vertical level keeps the atoms of its first charge, and has no attraction between electron and hole. Each method's edges are its own highest filled and lowest empty levels of the same cell with nothing added. They can be tail states, and they and the film's own traps can lie on the miscoordinated atoms that a fast quench leaves. U is the level at which a charge gains an electron less that at which it loses one. It is given only at sites where every carrier is on or beside the defect, so its mean needn't be the difference of the mean levels. A carrier counts as spread if under about half of it lies in a sphere of 15 atoms' volume. So small a cell can't hold a shallow, hydrogen-like state. A state with no unpaired electron is spin-restricted. Each method has its own state of each charge, which is the lowest that it found, except that one with a spread carrier has to be 0.7 eV lower to count, and one with a carrier trapped elsewhere 0.5 eV. Charges that weren't tried can be lower, as the film itself can trap further carriers. A bond is any contact within 0.45 Å of the covalent radii's sum that no third atom bridges at over 80°. Formation energies have the Fermi level at the method's own valence edge, and exchange atoms with N₂ molecules and O₂ molecules. They leave out what the glass itself gained, where undoing the defect shows a gain. An atom's spin or share is that in its Voronoi cell.", "charges_tried": ["+1", "0", "−1"], "site": "4 of 6", "place_angstrom": [7.41, 4.2, 3.84], "bonds_of_the_O_that_was_there_in_r2scan": "Zn at 1.86, Zn at 1.92, Sn at 1.96 Å", "the_host_cells_atoms_by_number_of_bonds_in_r2scan": {"O": {"2": 1, "3": 41, "4": 21}, "Sn": {"5": 6, "6": 15}, "Zn": {"3": 2, "4": 13, "5": 5, "6": 1}}, "structure_before_relaxing_made_from_the_r2scan_host": {"lattice_angstrom": [[10.878, 0.006, -0.156], [0.005, 10.866, -0.196], [-0.155, -0.196, 11.021]], "positions_angstrom": {"O1": [0.79, 6.66, 10.83], "O2": [1.73, 5.79, 3.19], "O3": [7.21, 0.14, 10.57], "O4": [5.81, 7.88, 1.13], "O5": [3.27, 4.72, 0.95], "O6": [8.1, 3.41, 1.06], "O7": [0.83, 9.95, 6.44], "O8": [6.06, 5.36, 0.5], "O9": [10.7, 8.04, 2.7], "O10": [5.82, 1.5, 4.81], "O11": [10.4, 9.46, -0.04], "O12": [7.5, 3.48, 9.47], "O13": [6.75, 4.44, 6.76], "O14": [9.87, 5.52, 4.72], "O15": [2.96, 7.8, 2.01], "O16": [8.99, 9.56, 7.73], "O17": [9.81, 4.6, 7.81], "O18": [7.84, 8.43, 10.53], "O19": [10.19, 10.76, 4.23], "O20": [3.3, 8.38, 7.54], "O21": [1.54, 9.89, 9.2], "O22": [3.86, 0.44, 8.86], "O23": [8.97, 5.85, 9.97], "O24": [3.76, -0.02, 6.11], "O25": [9.73, 0.83, 9.32], "O26": [2.49, 2.2, 0.4], "O27": [3.95, 6.12, 5.53], "O28": [7.35, 7.23, 4.54], "O29": [10.14, 4.3, 2.32], "O30": [4.91, 6.12, 2.88], "O31": [1.84, 1.92, 5.36], "O32": [6.5, 1.12, 7.86], "O33": [8.63, 6.58, 1.6], "O34": [1.5, 3.01, 2.9], "O35": [5.41, 2.82, 1.73], "O36": [4.01, 3.56, 3.97], "O37": [3.8, 2.98, 6.84], "O38": [7.75, 9.29, 2.17], "O39": [5.23, 10.65, 1.62], "O40": [3.5, 1.09, 3.16], "O41": [1.72, 4.1, 8.83], "O42": [4.67, 3.0, 9.84], "O43": [4.52, 8.79, 3.88], "O44": [7.25, 10.03, 5.17], "O45": [1.22, 1.34, 7.93], "O46": [6.4, 6.35, 9.11], "O47": [6.02, 8.67, 7.16], "O48": [8.35, 6.66, 7.02], "O49": [9.0, 1.54, 6.76], "O50": [5.23, 9.17, 9.79], "O51": [10.28, 2.73, 4.35], "O52": [3.89, 5.8, 8.02], "O53": [3.52, 7.13, 10.26], "O54": [10.76, 1.19, 1.8], "O55": [1.66, 10.2, 3.4], "O56": [9.75, 8.15, 5.33], "O57": [1.45, 4.71, 5.99], "O58": [1.88, 7.72, 5.15], "O59": [2.55, 10.08, 0.68], "O60": [0.76, 6.72, 7.92], "O61": [7.9, 1.26, 2.95], "O62": [10.71, 3.93, 10.73], "Sn63": [6.34, 3.48, 0.01], "Sn64": [9.3, 4.96, 0.64], "Sn65": [7.91, 8.45, 6.25], "Sn66": [0.55, 4.47, 4.11], "Sn67": [7.85, 5.16, 8.32], "Sn68": [3.32, 6.93, 3.86], "Sn69": [8.88, 9.98, 9.74], "Sn70": [2.45, 6.61, 6.84], "Sn71": [6.51, 9.68, 0.46], "Sn72": [4.84, 7.52, 8.68], "Sn73": [3.37, 2.98, 2.11], "Sn74": [4.36, 6.45, 0.9], "Sn75": [10.35, 0.28, 7.44], "Sn76": [3.89, 1.79, 5.08], "Sn77": [1.74, 3.07, 7.1], "Sn78": [3.5, 9.91, 2.43], "Sn79": [8.72, 3.0, 3.04], "Sn80": [0.16, 5.34, 9.41], "Sn81": [0.42, 9.03, 4.6], "Sn82": [2.56, 10.3, 7.49], "Sn83": [0.66, 1.23, 3.84], "Zn84": [7.7, 5.4, 5.32], "Zn85": [4.86, 2.05, 8.22], "Zn86": [1.83, 8.23, 10.15], "Zn87": [8.21, 1.94, 8.58], "Zn88": [8.4, 10.45, 3.55], "Zn89": [10.22, 6.28, 6.47], "Zn90": [2.9, 3.63, 10.24], "Zn91": [9.32, 8.44, 1.23], "Zn92": [9.17, 6.95, 3.56], "Zn93": [4.89, 4.78, 6.7], "Zn94": [0.6, 2.69, 0.96], "Zn95": [7.25, 1.08, 6.02], "Zn96": [5.64, 4.38, 3.31], "Zn97": [5.23, 9.6, 5.56], "Zn98": [7.25, 6.86, -0.06], "Zn99": [0.74, 10.53, 1.01], "Zn100": [2.76, 0.31, 10.47], "Zn101": [5.98, 1.25, 2.86], "Zn102": [1.1, 6.97, 1.72], "Zn103": [6.34, 7.88, 3.04], "Zn104": [5.85, 10.46, 8.57], "N105": [7.41, 4.2, 3.84]}}, "gap_in_hse06_ev": 2.5, "gap_in_r2scan_ev": 1.29, "levels": [{"charges": "+1/0", "above_valence_edge_in_hse06_ev": 0.83, "below_conduction_edge_in_hse06_ev": 1.66, "above_valence_edge_in_r2scan_ev": -0.19}, {"charges": "0/−1", "above_valence_edge_in_hse06_ev": 1.93, "below_conduction_edge_in_hse06_ev": 0.56, "above_valence_edge_in_r2scan_ev": 1.09}], "vertical_levels": [{"from_charge": "0", "to_charge": "−1", "above_valence_edge_in_hse06_ev": 3.23, "below_conduction_edge_in_hse06_ev": -0.73, "notes_on_hse06": ["Here it lies within the conduction band."]}, {"from_charge": "−1", "to_charge": "0", "above_valence_edge_in_hse06_ev": 0.31, "below_conduction_edge_in_hse06_ev": 2.19}], "u_by_charge_in_hse06_ev": {"0": 1.1}, "states_in_hse06": [{"charge": "+1", "unpaired_electrons": 0, "carriers": "on or beside the defect", "lowest_of_the_charges_tried_at_fermi_levels": "below 0.83 eV", "formation_energy_in_hse06_ev": 3.61, "formation_energy_in_r2scan_ev": 4.51, "correction_included_in_hse06_ev": 0.13, "bonds_of_the_added_N": "O at 1.50, Zn at 1.92, Sn at 2.08, Zn at 2.08 Å", "new_bonds_between_anions": ["O10–N105 at 1.50 Å"], "other_minima": [{"uncorrected_energy_over_this_in_hse06_ev": 0.35, "unpaired_electrons": 2}], "unpaired_electrons_tried_in_either_method": [0, 2], "starts": {"HSE06": 2, "r²SCAN": 11}, "largest_force_ev_per_angstrom": 0.038, "relaxed_positions_of_atoms_that_moved_over_0.15_angstrom": {"O6": [7.97, 3.44, 1.14], "O10": [6.37, 2.35, 4.84], "O13": [6.72, 4.54, 6.89], "O14": [9.72, 5.43, 4.71], "O20": [3.38, 8.49, 7.45], "O24": [4.02, 0.19, 6.11], "O29": [10.03, 4.17, 2.36], "O40": [3.86, 1.08, 3.24], "O49": [9.19, 1.53, 6.87], "O61": [7.82, 1.12, 2.8], "Sn75": [10.49, 0.24, 7.58], "Sn76": [3.93, 1.95, 5.06], "Sn79": [8.62, 2.87, 3.07], "Zn84": [7.64, 5.23, 5.31], "Zn95": [7.46, 1.13, 6.08], "Zn101": [5.92, 1.27, 2.64], "N105": [7.04, 3.55, 4.24]}}, {"charge": "0", "unpaired_electrons": 1, "carriers": "on or beside the defect", "lowest_of_the_charges_tried_at_fermi_levels": "above 0.83 eV and below 1.93 eV", "formation_energy_in_hse06_ev": 4.44, "formation_energy_in_r2scan_ev": 4.32, "bonds_of_the_added_N": "Zn at 1.88, Zn at 1.92, Sn at 2.02 Å", "atoms_with_most_spin": [{"atom": "N105", "spin": 0.91}], "unpaired_electrons_tried_in_either_method": [1], "starts": {"HSE06": 1, "r²SCAN": 16}, "largest_force_ev_per_angstrom": 0.014}, {"charge": "−1", "unpaired_electrons": 0, "lowest_of_the_charges_tried_at_fermi_levels": "above 1.93 eV", "formation_energy_in_hse06_ev": 6.37, "formation_energy_in_r2scan_ev": 5.4, "correction_included_in_hse06_ev": 0.09, "bonds_of_the_added_N": "Zn at 1.88, Zn at 1.91, Sn at 1.97, Zn at 2.05 Å", "unpaired_electrons_tried_in_either_method": [0], "starts": {"HSE06": 1, "r²SCAN": 7}, "largest_force_ev_per_angstrom": 0.013, "relaxed_positions_of_atoms_that_moved_over_0.15_angstrom": {"O9": [10.93, 8.38, 2.47], "O13": [6.6, 4.39, 6.93], "O14": [10.12, 5.71, 4.55], "O28": [7.23, 7.3, 4.59], "O54": [10.86, 1.06, 1.82], "O55": [1.73, 10.26, 3.52], "Sn79": [8.66, 3.1, 3.17], "Zn84": [7.3, 5.44, 5.48], "Zn92": [8.62, 6.24, 3.45], "Zn93": [4.75, 4.74, 6.8], "Zn99": [0.64, 10.13, 1.43], "N105": [7.5, 4.56, 3.8]}}]}